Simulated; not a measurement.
{"step": "Ru(acac)3* + H* → Ru(acac)2* + Hacac*", "abbreviations": {"Hacac": "acetylacetone (enol), C5H8O2", "acac": "acetylacetonate, C5H7O2"}, "face": "CsCl-type RuSi(110)", "about": "Part of a network of reactions for the thermal atomic layer deposition of RuSi on itself. The slab was cut from the crystal at rev-vdW-DF2's lattice (a = 2.931 Å), and is 6.3 Å thick, with its lowest 50% of atoms held and Ru and Si outermost. In rev-vdW-DF2 it had the lowest surface energy of 8 endings of 5 low-index faces that aren't polar, each in its smallest cell, at chemical potentials midway between those of the film's equilibria with its two neighbouring solids. In rev-vdW-DF2's tests of this slab with Cl, CO and an adatom, a finer k-mesh than the energies' moved an energy of adsorption by up to 0.03 eV (1.5%), a wider cell (where the site was the same) by 0.02 eV (1.1%), and more held layers by 0.04 eV (2.2%), where the percentages are of those energies' mean size. The film is taken to be this form of the crystal, though it may grow in another, or be amorphous.", "method": "Plane-wave PAW DFT in our DFT code. rev-vdW-DF2 made the structures and vibrations, from starts that learned potentials proposed, and r²SCAN+rVV10, optB88-vdW and RPBE are single points on those structures. optB88-vdW is close kin to rev-vdW-DF2, so their agreement shows little, and RPBE has no dispersion, so it binds large fragments too weakly. A star marks what is adsorbed. Each fragment is alone in its cell on a clean face, where a film that grows is crowded and rough. Energies are electronic, with no zero-point energy unless they say so. The slab is Ru56Si56, with its lowest 56 atoms held, in a cell of 1.70 nm² by 27.5 Å, with a dipole correction. Its k-mesh is 2×2 shifted for structures and 3×3 for energies, which are extrapolated from a Gaussian smearing of 0.2 eV. Each energy had a search for lower electronic states. rev-vdW-DF2's also tested for a magnet, and the other methods have spin only where it found one. Wavenumbers are with the slab held still, so by the reduced mass the stretch of a bond to one of its atoms is too low, by up to about half where that atom is much the lighter. Reactants and products are each at their lowest found, and apart, from runs that aren't among those timed here. For a metal complex that any cycle doses, a whole silane, H2, O2, O3 and N2O, that is only among the forms in which it lands from the gas. Atoms count as bonded within 1.22 times the sum of their covalent radii plus 0.1 Å, and hollows of different stacking aren't told apart.", "search": "The learned potential PET-MAD began 64 scans, and refined the lowest. Another learned potential climbed from 32 copies of the lowest tops. DFT tried 3 of the lowest paths, and a lower one may exist. Moves between sites and conformers are taken to be faster than the step. One calculator jumped between all these structures, which is the likely cause of any warning on its trajectory's energy.", "known_errors": ["Against 15 barriers of small molecules on Ru, Rh, Ir and NiAl, derived from measurements (three are those of functionals that match molecular beams, one of them RPBE), the mean absolute error was 0.41 eV (46% of the mean size) in rev-vdW-DF2, 0.50 (55%) in r²SCAN+rVV10, 0.35 (39%) in optB88-vdW and 0.16 (18%) in RPBE. On average rev-vdW-DF2 put the 7 from the gas 0.56 eV (77%) too low, the 5 splittings on the surface 0.29 eV (31%) too low and the 3 recombinations 0.28 eV (22%) too high. In rev-vdW-DF2, 29 differences between them of over 0.2 eV (0.87 on average) were 58% off, and 86% had the right sign. So rev-vdW-DF2 missed our pass mark (0.2 eV and 25%, with differences under 50% off and 85% right in sign). RPBE met it. Trends between faces are barely tested. No measured case had a halogen, a precursor or a large ligand, or was on Mo or a silicide.", "In all 26 whole reactions that were checked against tabulated enthalpies (of metal halides, carbonyls and RuO₄), all four methods put the way from the gaseous precursor to the film too far uphill, by a mean 1.6 to 1.9 eV a molecule (47% to 57% of the mean size). Their spread doesn't show this error, and how it's shared among the steps is unknown.", "A random 162 steps were searched again on PET-MAD alone, about three times as hard and from another seed. In rev-vdW-DF2 its top was over 0.1 eV lower (about 14% of a typical barrier) in 24, and that much higher in 11. Only 10 of the lower ones were converged saddles that lead to the products, and those were at most 0.5 eV lower.", "As a test of the program alone, VASP made r²SCAN+rVV10 single points on the same structures for 1099 steps of smaller fragments without spin. Its barriers differed from our DFT code's by a mean 0.004 eV (0.6% of their mean size), and by at most 0.03."], "outcome": "On the lowest proposed path DFT couldn't converge this step's saddle, so the barrier is only an estimate, which may be too high or too low. The top is no stationary point: DFT relaxed it with its reacting coordinates held where PET-MAD's path was highest, and with springs on any other bond within the adsorbate that was about to part. ", "reaction_energy_eV": {"rev-vdW-DF2": -1.37, "r²SCAN+rVV10": -1.32, "optB88-vdW": -1.26, "RPBE": -0.92, "range": "0.45 eV, 37% of their mean size (0.11 eV without RPBE)", "signs": "agree"}, "in_rev-vdW-DF2": {"apart": {"Ru(acac)3*": "C to 1 Ru (×3); O to 1 Si; O to 1 Ru", "H*": "H to 1 Ru", "Ru(acac)2*": "Ru to 2 Ru and 2 Si; C to 1 Ru (×2)", "Hacac*": "C to 1 Ru (×2); O to 1 Si"}, "at_the_top": {"bonds_to_the_slab_Å": {"C6–Ru(s)": [2.22], "O7–Si(s)": [1.77], "C8–Ru(s)": [2.36]}, "own_bonds_Å": {"C2–C6": 1.52, "Ru1–O7": 2.13, "C6–O7": 1.49, "C6–C8": 1.5, "C8–C10": 1.4, "C10–C11": 1.5, "C10–O15": 1.34, "C16–C20": 1.5, "Ru1–O21": 2.0, "C20–O21": 1.29, "C20–C22": 1.41, "C22–C24": 1.4, "C24–C25": 1.5, "Ru1–O29": 1.94, "C24–O29": 1.3, "C30–C34": 1.5, "Ru1–O35": 2.01, "C34–O35": 1.28, "C34–C36": 1.41, "C36–C38": 1.4, "C38–C39": 1.5, "Ru1–O43": 1.98, "C38–O43": 1.29}, "bader_charge_e": -0.65, "bader_charges_e": {"Ru1": 1.36, "C2": 0.04, "C6": 0.24, "O7": -1.26, "C8": -0.11, "C10": 0.55, "C11": 0.03, "O15": -1.12, "C16": 0.01, "C20": 0.72, "O21": -1.1, "C22": -0.05, "C24": 0.67, "C25": 0.01, "O29": -1.0, "C30": 0.02, "C34": 0.74, "O35": -1.09, "C36": -0.05, "C38": 0.71, "C39": 0.03, "O43": -1.06}, "work_function_eV": {"clean": 5.13, "with_it": 3.9}, "d_band_centre_of_the_bonded_atoms_when_clean_eV": -1.32, "moment_of_the_cell_μB": 0.39, "largest_move_of_a_slab_atom_Å": 0.57, "wavenumbers_cm-1": "15 30 35 44 54 63 69 82 84 89 95 109 115 118 119 146 158 170 174 180 190 194 202 215 218 226 240 254 267 277 281 285 323 335 341 352 401 416 419 435 456 461 471 495 515 530 534 588 615 629 632 648 661 676 697 715 770 772 823 915 917 924 927 933 938 981 988 999 1002 1003 1006 1007 1007 1011 1016 1016 1040 1046 1142 1175 1183 1231 1257 1263 1338 1341 1348 1348 1350 1353 1360 1366 1382 1395 1407 1411 1413 1416 1419 1420 1421 1422 1424 1425 1443 1471 1492 1496 1502 1517 2916 2926 2929 2930 2951 2952 2984 2986 2990 2995 3002 3004 3009 3028 3030 3033 3045 3049 3050 3091 3107 3587"}}, "notes": ["Ru(acac)3* is taken as it lands from the gas, with no full bond from its Ru to the slab. A form with one may be much lower, and may be the one in which it lands on another face.", "Whatever has over nine atoms other than H is in a wider cell than the rest. Each energy is taken against its own cell's clean slab."], "run_times": ["a search for a fragment's poses with the learned potential PET-MAD (155 atoms): 2,642 s on 16 vCPUs (AMD EPYC).", "a search for a step's saddles with the learned potential PET-MAD (156 atoms): 6,759 s on 16 vCPUs (AMD EPYC).", "rev-vdW-DF2 search for a saddle and its ends in our DFT code, with the learned potential PET-MAD choosing the steps (156 atoms): 10,408 s on 16 vCPUs (AMD EPYC).", "rev-vdW-DF2 relaxation of a slab in our DFT code (112 atoms): 51 s on 16 vCPUs (AMD EPYC).", "rev-vdW-DF2 single point on a slab in our DFT code, with a search for lower electronic states, 2 runs (112 atoms): 35 to 478 s each on 16 vCPUs (AMD EPYC).", "r²SCAN+rVV10 single point on a slab in our DFT code, with a search for lower electronic states (112 atoms): 280 s on 16 vCPUs (AMD EPYC).", "optB88-vdW single point on a slab in our DFT code, with a search for lower electronic states (112 atoms): 97 s on 16 vCPUs (AMD EPYC).", "RPBE single point on a slab in our DFT code, with a search for lower electronic states (112 atoms): 56 s on 16 vCPUs (AMD EPYC).", "searches for saddles and their ends with a learned potential, and not DFT (156 atoms): 44 s on one shared H100.", "rev-vdW-DF2 single point on a slab in our DFT code, with a search for lower electronic states (156 atoms): 664 s on 32 vCPUs (Intel Xeon).", "r²SCAN+rVV10 single point on a slab in our DFT code, with a search for lower electronic states (156 atoms): 373 s on 32 vCPUs (AMD EPYC).", "optB88-vdW single point on a slab in our DFT code, with a search for lower electronic states (156 atoms): 398 s on 32 vCPUs (Intel Xeon).", "RPBE single point on a slab in our DFT code, with a search for lower electronic states (156 atoms): 284 s on 32 vCPUs (AMD EPYC).", "rev-vdW-DF2 force constants of an adsorbate by finite differences in our DFT code, 8 runs (156 atoms): 1,800 to 6,237 s each on 16 vCPUs (AMD EPYC, Intel Xeon)."]}